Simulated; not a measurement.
{"formula": "LaCrO3", "space_group": "Pnma", "property": "phonon spectrum", "method": {"name": "harmonic phonons by finite displacements in r²SCAN+U", "program": "The DFT code for the forces and phonopy 4.13 for the interpolation, with our own scripts for the force constants and sums", "known_error": "In our tests of r²SCAN on magnetic insulators, mostly with a U, the highest optical frequency at Γ, without any longitudinal shift, was typically 1% from the measured one and at worst 35% (17 crystals), and the entropy, which lacks the spins' part, up to 22% too low (4)."}, "notes": ["The force constants are from frozen waves at 8 distinct wavevectors, on a superlattice that is at least 10 Å across.", "The LO–TO splitting is from Born charges and ε∞ found by perturbation theory with PBEsol+U, on the crystal as relaxed in PBEsol+U, with a U of 2.8 eV on Cr, so the longitudinal modes and the highest frequency are less sure than the rest.", "The sums over the modes are given whether or not the crystal survives to each temperature, and leave out anharmonicity, thermal expansion and the spins' part.", "An instability between the calculated wavevectors could be missed, as could a weak one to a uniform strain.", "The Debye temperature is that of a Debye spectrum with the same mean frequency, and can lie far from the usual one, which rests on the sound waves.", "The dispersion's lines are in the reciprocal axes of the conventional cell, and run from Γ up to the wave that doubles the primitive cell. A point with * is interpolated, which is least sure for the lowest branches, and can make a real mode imaginary. At ζ = 0 the longitudinal modes have their shift for that direction.", "Wavevectors q are in the reciprocal axes of the conventional cell.", "The remaining notes are on the crystal's structure and ground state.", "In our tests on oxides, the gap in r²SCAN with a U missed measured ones by 0.5 eV on average, and was about as often too wide as too narrow.", "r²SCAN+U can choose the wrong magnetic order, or give one to a crystal that really has none."], "values": {"has_imaginary_modes": false, "highest_frequency_cm-1": 732, "optical_frequencies_at_gamma_cm-1": [75, 86, 103, 120, 127, 130, 132, 133, 140, 155, 161, 165, 174, 177, 181, 192, 195, 261, 261, 262, 267, 281, 296, 300, 311, 322, 324, 345, 348, 349, 365, 370, 371, 372, 381, 391, 391, 399, 401, 415, 425, 428, 439, 489, 522, 540, 543, 548, 551, 556, 565, 580, 582, 585, 675, 714, 732], "frequencies_at_zone_boundary_cm-1": {"q = (0, 1/2, 0)": [63, 63, 73, 73, 115, 115, 122, 122, 126, 126, 135, 135, 155, 155, 180, 180, 182, 182, 200, 200, 241, 241, 274, 274, 299, 299, 312, 312, 319, 319, 341, 341, 357, 357, 368, 368, 372, 372, 391, 391, 410, 410, 433, 433, 462, 462, 493, 493, 546, 546, 560, 560, 570, 570, 584, 584, 686, 686, 726, 726], "q = (1/2, 0, 1/2)": [79, 79, 84, 84, 100, 100, 123, 123, 125, 125, 137, 137, 194, 194, 197, 197, 211, 211, 262, 262, 274, 274, 275, 275, 279, 279, 293, 293, 300, 300, 338, 338, 342, 342, 351, 351, 371, 371, 383, 383, 424, 424, 424, 424, 488, 488, 524, 524, 543, 543, 548, 548, 555, 555, 582, 582, 681, 681, 709, 709], "q = (1/2, 0, 0)": [85, 85, 95, 95, 109, 109, 122, 122, 131, 131, 136, 136, 189, 189, 199, 199, 213, 213, 215, 215, 243, 243, 282, 282, 298, 298, 313, 313, 314, 314, 347, 347, 354, 354, 354, 354, 363, 363, 403, 403, 404, 404, 418, 418, 470, 470, 496, 496, 545, 545, 573, 573, 575, 575, 578, 578, 702, 702, 714, 714], "q = (1/2, 1/2, 1/2)": [86, 86, 86, 86, 109, 109, 109, 109, 138, 138, 138, 138, 205, 205, 205, 205, 235, 235, 235, 235, 251, 251, 251, 251, 297, 297, 297, 297, 316, 316, 316, 316, 357, 357, 357, 357, 385, 385, 385, 385, 409, 409, 409, 409, 508, 508, 508, 508, 549, 549, 549, 549, 574, 574, 574, 574, 700, 700, 700, 700], "q = (0, 0, 1/2)": [88, 88, 88, 88, 103, 103, 116, 116, 132, 132, 135, 135, 185, 185, 185, 185, 203, 203, 221, 221, 236, 236, 259, 259, 283, 283, 293, 293, 317, 317, 341, 341, 363, 363, 371, 371, 372, 372, 380, 380, 402, 402, 409, 409, 497, 497, 517, 517, 546, 546, 569, 569, 572, 572, 577, 577, 707, 707, 716, 716], "q = (0, 1/2, 1/2)": [92, 92, 99, 99, 108, 108, 116, 116, 123, 123, 130, 130, 182, 182, 196, 196, 211, 211, 220, 220, 239, 239, 256, 256, 286, 286, 286, 286, 329, 329, 341, 341, 350, 350, 365, 365, 374, 374, 384, 384, 394, 394, 409, 409, 503, 503, 507, 507, 570, 570, 570, 570, 571, 571, 571, 571, 714, 714, 717, 717], "q = (1/2, 1/2, 0)": [98, 98, 98, 98, 107, 107, 107, 107, 132, 132, 132, 132, 197, 197, 197, 197, 215, 215, 215, 215, 277, 277, 277, 277, 293, 293, 293, 293, 328, 328, 328, 328, 351, 351, 351, 351, 385, 385, 385, 385, 412, 412, 412, 412, 482, 482, 482, 482, 569, 569, 569, 569, 576, 576, 576, 576, 713, 713, 713, 713]}, "dispersion_cm-1": {"(ζ, 0, 0)": {"ζ = 0": [0, 0, 0, 75, 86, 103, 120, 127, 130, 133, 137, 140, 155, 165, 174, 177, 181, 192, 195, 215, 261, 261, 262, 267, 281, 296, 300, 311, 322, 324, 345, 348, 349, 370, 371, 372, 381, 391, 391, 399, 401, 415, 425, 426, 428, 446, 489, 523, 540, 543, 551, 556, 565, 580, 582, 585, 675, 676, 714, 732], "ζ = 1/4*": [53, 58, 73, 89, 104, 109, 114, 129, 134, 135, 135, 141, 170, 174, 180, 186, 191, 203, 214, 235, 235, 236, 262, 278, 298, 302, 304, 320, 322, 323, 331, 338, 359, 360, 363, 367, 373, 383, 392, 400, 406, 413, 419, 431, 437, 456, 497, 512, 542, 549, 557, 560, 569, 581, 582, 584, 685, 687, 712, 730], "ζ = 1/2": [85, 85, 95, 95, 109, 109, 122, 122, 131, 131, 136, 136, 189, 189, 199, 199, 213, 213, 215, 215, 243, 243, 282, 282, 298, 298, 313, 313, 314, 314, 347, 347, 354, 354, 354, 354, 363, 363, 403, 403, 404, 404, 418, 418, 470, 470, 496, 496, 545, 545, 573, 573, 575, 575, 578, 578, 702, 702, 714, 714]}, "(0, ζ, 0)": {"ζ = 0": [0, 0, 0, 75, 86, 103, 120, 127, 130, 132, 133, 140, 155, 161, 174, 177, 181, 192, 195, 216, 261, 261, 262, 267, 281, 295, 300, 311, 322, 324, 345, 348, 357, 365, 371, 372, 373, 381, 391, 399, 401, 415, 425, 428, 439, 457, 489, 522, 540, 544, 548, 556, 565, 580, 582, 585, 674, 675, 714, 732], "ζ = 1/4*": [38, 40, 67, 79, 90, 101, 121, 127, 128, 132, 136, 136, 160, 165, 169, 175, 179, 188, 189, 222, 239, 263, 266, 279, 285, 286, 306, 314, 318, 325, 346, 352, 357, 358, 365, 371, 372, 381, 384, 398, 403, 416, 429, 437, 438, 469, 482, 513, 544, 547, 551, 558, 564, 579, 583, 584, 680, 681, 717, 731], "ζ = 1/2": [63, 63, 73, 73, 115, 115, 122, 122, 126, 126, 135, 135, 155, 155, 180, 180, 182, 182, 200, 200, 241, 241, 274, 274, 299, 299, 312, 312, 319, 319, 341, 341, 357, 357, 368, 368, 372, 372, 391, 391, 410, 410, 433, 433, 462, 462, 493, 493, 546, 546, 560, 560, 570, 570, 584, 584, 686, 686, 726, 726]}, "(0, 0, ζ)": {"ζ = 0": [0, 0, 0, 75, 86, 103, 120, 128, 130, 132, 133, 140, 155, 161, 165, 177, 181, 192, 195, 220, 261, 262, 262, 267, 281, 295, 300, 311, 324, 326, 345, 348, 349, 365, 370, 372, 373, 381, 391, 392, 399, 415, 425, 428, 439, 488, 489, 522, 540, 543, 548, 551, 556, 580, 582, 585, 675, 684, 714, 732], "ζ = 1/4*": [54, 56, 86, 90, 93, 95, 123, 127, 133, 134, 135, 139, 163, 170, 170, 175, 177, 208, 212, 229, 239, 247, 254, 256, 285, 296, 303, 305, 309, 342, 344, 350, 352, 359, 363, 365, 374, 381, 384, 393, 393, 411, 415, 416, 462, 502, 508, 516, 542, 549, 552, 555, 564, 581, 581, 583, 688, 692, 713, 731], "ζ = 1/2": [88, 88, 88, 88, 103, 103, 116, 116, 132, 132, 135, 135, 185, 185, 185, 185, 203, 203, 221, 221, 236, 236, 259, 259, 283, 283, 293, 293, 317, 317, 341, 341, 363, 363, 371, 371, 372, 372, 380, 380, 402, 402, 409, 409, 497, 497, 517, 517, 546, 546, 569, 569, 572, 572, 577, 577, 707, 707, 716, 716]}}, "density_of_states": {"bin_width_cm-1": 40, "percent_of_modes": [0, 2, 10, 8, 6, 8, 6, 8, 9, 10, 6, 1, 5, 5, 8, 0, 0, 5, 1]}, "mean_frequency_cm-1": 340, "mean_frequency_by_element_cm-1": {"La": 131, "Cr": 327, "O": 413}, "debye_temperature_of_the_mean_frequency_K": 651, "widest_gap_cm-1": 89, "branch_groups": [{"branches": 12, "range_cm-1": [0, 144], "kinetic_energy_percent": {"La": 84, "O": 11}}, {"branches": 36, "range_cm-1": [155, 524], "kinetic_energy_percent": {"O": 66, "Cr": 29}}, {"branches": 8, "range_cm-1": [540, 585], "kinetic_energy_percent": {"O": 92}}, {"branches": 4, "range_cm-1": [674, 732], "kinetic_energy_percent": {"O": 94}}], "zero_point_energy_meV_per_atom": 63.1, "vibrational_free_energy_meV_per_atom": {"50 K": 63, "100 K": 62, "200 K": 52, "298 K": 36, "600 K": -52, "1000 K": -225}, "vibrational_entropy_J_per_K_mol_atoms": {"50 K": 1.2, "100 K": 4.7, "200 K": 12.8, "298 K": 19.9, "600 K": 35.1, "1000 K": 47.3}, "isochoric_heat_capacity_J_per_K_mol_atoms": {"50 K": 2.8, "100 K": 7.9, "200 K": 15.6, "298 K": 19.5, "600 K": 23.3, "1000 K": 24.3}, "isochoric_specific_heat_at_298_K_J_per_g_K": 0.409, "mean_on_site_force_constant_N_per_m": {"La": 179, "Cr": 370, "O": 186}, "rms_displacement_along_one_axis_at_298_K_Å": {"La": 0.068, "Cr": 0.053, "O": 0.079}, "rms_displacement_along_one_axis_at_0_K_Å": {"La": 0.033, "Cr": 0.034, "O": 0.056}, "rms_displacement_by_axis_at_298_K_Å": {"La": {"a": 0.07, "b": 0.067, "c": 0.067}, "Cr": {"a": 0.053, "b": 0.053, "c": 0.052}, "O": {"a": 0.082, "b": 0.078, "c": 0.077}}}, "measured": ["Measured: heat capacity 110.53 J/(mol K) (300 K).", "Measured: heat capacity 115.3 J/(mol K) (300 K)."], "structure": {"cell": {"a": 5.498, "b": 7.776, "c": 5.518}, "sites": [["La", "4c", 0.0242, 0.25, 0.4949], ["Cr", "4a", 0, 0, 0], ["O", "4c", 0.4902, 0.25, 0.5687], ["O", "8d", 0.222, 0.5366, 0.7223]], "relaxed_in": "r²SCAN+U (U = 1 eV on Cr)", "starting_structure": "a measured one from the Crystallography Open Database"}, "ground_state": {"method": "r²SCAN+U", "program": "dft", "energy_above_hull_meV_per_atom": 0, "magnetic_order": "antiferromagnetic"}, "notes_on_the_results": {"notes": ["The optical frequencies at Γ are without the shift of the longitudinal modes, which takes none above the highest.", "The zone's boundary is listed only where a wave doubles the cell. The softest mode there has 76% of its kinetic energy on La and 16% on O, and moves the atoms mostly along a.", "The forces are those of its calculated antiferromagnetic order at 0 K."]}, "run_times": {"this_property": ["r²SCAN+U single point, 81 runs (spin-polarised): from 14 s (20 atoms, 64 k-points) to 2.2 min (40 atoms, 32 k-points) on 16 vCPUs (AMD EPYC), summing to 73 min.", "PBEsol+U single point (20 atoms, 36 k-points, spin-polarised): 11 s on 4 vCPUs (AMD EPYC).", "PBEsol+U single point (20 atoms, 200 k-points, spin-polarised): 16 s on 16 vCPUs (AMD EPYC).", "PBEsol+U relaxation (20 atoms, 36 k-points, spin-polarised, 6 steps): 17 s on 16 vCPUs (Intel Xeon).", "PBEsol+U single point with band energies, 3 runs (20 atoms, 200 k-points, spin-polarised): from 14 s (bands at 26 k-points) to 25 s (bands at 92 k-points) on 16 vCPUs (AMD EPYC), summing to 54 s.", "PBEsol+U DFPT permittivity and Born charges with their ground state (20 atoms, 72 k-points, 288-point k-mesh for the field's response in a reduced basis, spin-polarised): 6.8 min on 16 vCPUs (AMD EPYC).", "phonopy, phonon spectrum and thermal properties from given force constants (20 atoms): 8 s on 4 vCPUs (Intel Xeon).", "phonopy, phonon density of states from given force constants (20 atoms): 3 s on 4 vCPUs (Intel Xeon).", "phonopy, phonon dispersion from given force constants (20 atoms): 3 s on 4 vCPUs (Intel Xeon).", "Together these used 22 vCPU-hours."]}}